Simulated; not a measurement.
{"formula": "C17H10N4O5", "space_group": "C2/c", "property": "electric field gradients and quadrupole couplings", "method": {"name": "r²SCAN+rVV10", "program": "dft", "known_error": "In our tests on 74 crystals, 83 quadrupole couplings of various elements lay typically 10% from the measured ones, and within 25% four times in five, though small ones can be far off."}, "notes": ["The gradients are for atoms at rest. Vzz is the tensor's principal value of largest size. A coupling is the size of eQVzz/h, for the isotope's tabulated quadrupole moment Q (Stone, IAEA, INDC(NDS)-0833, 2021). A site's number counts its element's sites in the structure's order.", "Our tests had no ²H, and no ¹⁴N in a molecule. Where water or a CH₃, NH₃ or NH₄ group turns, a measured coupling is an average, and can be far smaller.", "The remaining notes are on the crystal's structure and ground state.", "In a crystal of molecules, the gap in r²SCAN+rVV10 was typically 35 to 45% narrower than by G₀W₀ in our tests."], "caution": "Some of these results are doubtful; see the notes after them.", "structure": {"cell": {"a": 11.142, "b": 10.438, "c": 11.868, "beta": 109.57}, "sites": [["C", "4e", 0, 0.095, 0.25], ["C", "8f", 0.0444, 0.0938, 0.8909], ["C", "8f", 0.0786, 0.0255, 0.3595], ["C", "8f", 0.0836, 0.2735, 0.0357], ["C", "8f", 0.1156, 0.1479, 1.0006], ["C", "8f", 0.1848, 0.0905, 0.4378], ["C", "8f", 0.2133, 0.36, 0.8073], ["C", "8f", 0.2199, 0.081, 0.0794], ["C", "8f", 0.2448, 0.4615, 0.4537], ["H", "8f", 0.0391, 0.1443, 0.6659], ["H", "8f", 0.079, 0.3794, 0.6526], ["H", "8f", 0.1457, 0.4055, 0.1694], ["H", "8f", 0.1619, 0.4123, 0.395], ["H", "8f", 0.2106, 0.1824, 0.4101], ["O", "4e", 0, 0.2123, 0.25], ["O", "8f", 0.0093, 0.3399, 0.5223], ["O", "8f", 0.1223, 0.4283, 0.729], ["N", "8f", 0.1653, 0.3184, 0.1405], ["N", "8f", 0.2381, 0.2453, 0.7785]], "relaxed_in": "r²SCAN+rVV10", "starting_structure": "a measured one from the Crystallography Open Database"}, "values": {"sites": {"C1": {"Vzz_1e21_V_per_m2": 4.43, "asymmetry": 0.11}, "C2": {"Vzz_1e21_V_per_m2": 3.59, "asymmetry": 0.17}, "C3": {"Vzz_1e21_V_per_m2": 2.58, "asymmetry": 0.37}, "C4": {"Vzz_1e21_V_per_m2": 2.75, "asymmetry": 0.7}, "C5": {"Vzz_1e21_V_per_m2": 2.3, "asymmetry": 0.34}, "C6": {"Vzz_1e21_V_per_m2": 3.74, "asymmetry": 0.19}, "C7": {"Vzz_1e21_V_per_m2": -2.19, "asymmetry": 0.25}, "C8": {"Vzz_1e21_V_per_m2": 2.73, "asymmetry": 0.32}, "C9": {"Vzz_1e21_V_per_m2": 3.29, "asymmetry": 0.24}, "H1": {"Vzz_1e21_V_per_m2": 2.7, "asymmetry": 0.05, "isotope": "2H", "quadrupole_coupling_size_MHz": 0.186, "highest_NQR_line_MHz": 0.142}, "H2": {"Vzz_1e21_V_per_m2": 2.33, "asymmetry": 0.14, "isotope": "2H", "quadrupole_coupling_size_MHz": 0.161, "highest_NQR_line_MHz": 0.127}, "H3": {"Vzz_1e21_V_per_m2": 3.06, "asymmetry": 0.2, "isotope": "2H", "quadrupole_coupling_size_MHz": 0.211, "highest_NQR_line_MHz": 0.169}, "H4": {"Vzz_1e21_V_per_m2": 2.81, "asymmetry": 0.06, "isotope": "2H", "quadrupole_coupling_size_MHz": 0.194, "highest_NQR_line_MHz": 0.149}, "H5": {"Vzz_1e21_V_per_m2": 2.81, "asymmetry": 0.05, "isotope": "2H", "quadrupole_coupling_size_MHz": 0.194, "highest_NQR_line_MHz": 0.148}, "O1": {"Vzz_1e21_V_per_m2": -18.2, "asymmetry": 0.29, "isotope": "17O", "quadrupole_coupling_size_MHz": 11.3, "highest_NQR_line_MHz": 3.32}, "O2": {"Vzz_1e21_V_per_m2": -13.2, "asymmetry": 0.75, "isotope": "17O", "quadrupole_coupling_size_MHz": 8.16, "highest_NQR_line_MHz": 2.25}, "O3": {"Vzz_1e21_V_per_m2": 14.4, "asymmetry": 0.52, "isotope": "17O", "quadrupole_coupling_size_MHz": 8.94, "highest_NQR_line_MHz": 2.56}, "N1": {"Vzz_1e21_V_per_m2": -7.17, "asymmetry": 0.87, "Vzz_axis": "at 86° to the line to its nearest atom, an H", "isotope": "14N", "quadrupole_coupling_size_MHz": 3.54, "highest_NQR_line_MHz": 3.42}, "N2": {"Vzz_1e21_V_per_m2": -9.06, "asymmetry": 0.81, "Vzz_axis": "at 43° to its shortest bond (to C)", "isotope": "14N", "quadrupole_coupling_size_MHz": 4.48, "highest_NQR_line_MHz": 4.26}}}, "ground_state": {"method": "r²SCAN+rVV10", "program": "dft", "energy_above_hull_meV_per_atom": 240, "magnetic_order": "none"}, "notes_on_the_results": {"notes": ["By Löwdin's projections, N1's p orbital along the axis of Vzz holds 1.52 electrons, and the two across it 1.19 each on average; N2's p orbital along the axis of Vzz holds 1.56 electrons, and the two across it 1.13 each on average. These counts move charge from anions to cations, so they compare only between sites with like neighbours, and to about 0.03 electron. In our tests such counts followed large changes of a gradient, but not always those of about 10%.", "Where the asymmetry is near 1, Vzz's sign and axis say little.", "The remaining notes are on the crystal's structure and ground state.", "Its volume ends 6% smaller than in the measured structure from which it began. The calculation leaves out thermal and zero-point expansion."]}, "run_times": {"this_property": ["r²SCAN+rVV10 single point with electric field gradients (72 atoms, 64 k-points): 20 s on 16 vCPUs (Intel Xeon).", "r²SCAN+rVV10 single point (72 atoms, 64 k-points): 40 s on 16 vCPUs (Intel Xeon).", "Together these used 16 vCPU-minutes."]}}